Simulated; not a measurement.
{"formula": "SrSeO4", "space_group": "P2_1/c", "property": "the band gap as a Kohn–Sham gap plus an explicit derivative discontinuity", "method": {"name": "the GLLB-SC potential, starting from the crystal as relaxed in r²SCAN", "program": "GPAW 26.7.0", "run_in": "GLLB-SC", "in_general": "Kuisma and colleagues' potential (2010) models exact exchange, and jumps when an electron is added. It runs self-consistently on the ground state's structure, in any antiferromagnetic order, without spin–orbit coupling. Against measured gaps (Tran and Blaha's list, 2017), at measured cells, ours err by 0.35 eV without bias for 29 common s–p semiconductors. They average 0.8 eV too high for 19 wide-gap insulators, and 0.9 too low for four copper(I) compounds. GPAW gives the levels and the discontinuity, and our own scripts find the band edges. Any check in JDFTx uses pseudopotentials from an atomic solver of our own, since it can't read GPAW's files."}, "structure": {"cell": {"a": 6.871, "b": 7.355, "c": 8.665, "beta": 127.03}, "sites": [["Sr", "4e", 0.1787, 0.1567, 0.2795], ["Se", "4e", 0.3085, 0.665, 0.1935], ["O", "4e", 0.1165, 0.6621, 0.6148], ["O", "4e", 0.1913, 0.5047, 0.2469], ["O", "4e", 0.3287, 0.6099, 0.0194], ["O", "4e", 0.4108, 0.2152, 0.1241]], "relaxed_in": "r²SCAN", "starting_structure": "a measured one from the Crystallography Open Database"}, "values": {"band_gap_in_GLLB-SC_in_eV": 7.06, "excess_of_the_least_direct_gap_over_the_band_gap_in_GLLB-SC_in_eV": 0.02}, "notes_on_the_results": {"notes": ["Band gap in GLLB-SC, by GPAW, on the structure that r²SCAN gave: 7.06 eV, indirect, from the zone-boundary point k = (0.5, 0, 0) to Γ. The least direct gap is 7.08 eV, at Γ. Here k is in the reciprocal axes of the conventional cell.", "The Kohn–Sham levels lie 5.16 eV apart, and the derivative discontinuity raises the empty ones by 1.90 eV.", "Band gap in r²SCAN itself, by our DFT code in the ground state: 4.67 eV, indirect, from the zone-boundary point k = (0.5, 0, 0) to Γ."]}, "run_times": {"this_calculation": ["GPAW, GLLB-SC ground state and band-edge search (24 atoms, 36 k-points): 11 min on 16 vCPUs (Intel Xeon)."]}}